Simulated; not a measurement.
{"formula": "CdS", "space_group": "I4/m", "property": "band gap under pressure", "method": {"name": "r²SCAN+rVV10, from cells of slightly less and more volume with the shape and atoms relaxed, at 0 K", "program": "dft", "known_error": "In our tests of r²SCAN on nine mostly stiff crystals without moments, the gap's dE/d ln V was on average 1.0 eV from the measured one and its dE/dP 7 meV per GPa, though a soft crystal's error per GPa can be many times that."}, "notes": ["The remaining notes are on the crystal's structure and ground state.", "The gap in r²SCAN+rVV10 is typically 20 to 30% too narrow, by our tests."], "caution": "Some of these results are doubtful; see the notes after them.", "values": {"gap_slope_with_pressure_meV_per_GPa": 13.5, "gap_slope_with_log_volume_eV": -0.6, "least_direct_gap_slope_with_log_volume_eV": -0.6, "hydrostatic_bulk_modulus_GPa": 44.7}, "measured": ["Measured on CdS (hexagonal, P63mc): bulk modulus 59 GPa (293 K, polycrystal average from single-crystal data).", "Measured on CdS (wurtzite, P63mc): bulk modulus 62 GPa (298 K).", "Measured on CdS (P63mc): bulk modulus 62 GPa.", "Measured on CdS (P63mc): pressure slope of the gap 45 meV/GPa.", "Measured on CdS (P63mc): pressure slope of the gap 45 meV/GPa (direct)."], "structure": {"cell": {"a": 10.696, "c": 4.172}, "sites": [["Cd", "8h", 0.1202, 0.2965, 0], ["S", "8h", 0.1102, 0.72, 0]], "relaxed_in": "r²SCAN+rVV10", "starting_structure": "a calculated one from the Alexandria database"}, "ground_state": {"method": "r²SCAN+rVV10", "program": "dft", "energy_above_hull_meV_per_atom": 136, "band_gap_eV": 1.69, "magnetic_order": "none"}, "notes_on_the_results": {"notes": ["With 2% less and more volume (steps of 0.02 in ln V), and the shape and atoms relaxed, the pressure changes by +0.91 and −0.87 GPa, which is a bulk modulus of 44.7 GPa. Each 1% of volume changes a by 0.22% and c by 0.56%.", "The r²SCAN+rVV10 gap changes by +11 meV when squeezed and by −13 meV when stretched, so dE/d ln V is −0.60 eV and dE/dP is 13.5 meV per GPa.", "The gap stays direct, so the least direct gap has nearly the same slope.", "In this method a strain lowers the structure's energy, so it is mechanically unstable, and these results are for it with its symmetry kept.", "A slope of under 1 eV in the volume is within the method's error, so even its sign is unsure.", "The remaining notes are on the crystal's structure and ground state.", "The crystal lies 136 meV per atom above another structure of this formula, a measured one (COD 1011054) in space group P6_3mc."]}, "run_times": {"this_property": ["r²SCAN+rVV10 relaxation in a fixed cell, 5 runs (8 atoms, 160 k-points): from 5 s (4 steps) to 14 s (3 steps) on 16 vCPUs, summing to 46 s.", "r²SCAN+rVV10 single point with band energies, 3 runs (8 atoms, 48 k-points, bands at 38 k-points): 13 to 14 s each on 4 vCPUs (Intel Xeon), summing to 41 s.", "Together these used 15 vCPU-minutes."]}}